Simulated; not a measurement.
{"formula": "K2Na2ZnAs2", "space_group": "R-3m", "property": "band gap", "method": {"name": "HSE06, without phonons or spin–orbit coupling, but for the values that name the coupling", "program": "dft", "known_error": "In our tests on 150 semiconductors to which it gave 1 to 4 eV, HSE06 missed the measured gap by 0.3 eV on average, and was up to about 1 eV too narrow in ionic ones."}, "notes": ["In our tests on 16 gaps under 4 eV, HSE06 with the coupling was 0.2 eV narrower than measured on average, and it can be 1 eV narrower in an ionic crystal."], "structure": {"cell": {"a": 5.276, "c": 27.284}, "sites": [["K", "6c", 0, 0, 0.207], ["Na", "6c", 0, 0, 0.3871], ["Zn", "3a", 0, 0, 0], ["As", "6c", 0, 0, 0.0832]], "relaxed_in": "r²SCAN+rVV10", "starting_structure": "a calculated one from the Open Quantum Materials Database"}, "values": {"band_gap_eV": 1.29, "gap_type": "direct", "valence_top_at": "Γ", "conduction_bottom_at": "Γ", "least_direct_gap_eV": 1.29, "band_gap_with_spin_orbit_eV": 1.21}, "ground_state": {"method": "r²SCAN+rVV10", "program": "dft", "energy_above_hull_meV_per_atom": 42, "band_gap_eV": 1.02, "magnetic_order": "none"}, "notes_on_the_results": {"notes": ["The gap with spin–orbit coupling is HSE06's, less the 0.08 eV that the coupling takes from the gap in r²SCAN on this structure."]}, "run_times": {"this_property": ["HSE06 single point with band energies (7 atoms, 64 k-points, bands at 2 k-points): 16 s on 16 vCPUs (Intel Xeon).", "r²SCAN single point, 2 runs (7 atoms): 8 s (49 k-points) and 15 s (196 k-points) on 4 vCPUs (Intel Xeon).", "r²SCAN single point with band energies, 2 runs (7 atoms, 49 k-points): 6 s (bands at 3 k-points) and 13 s (bands at 35 k-points) on 4 vCPUs (Intel Xeon).", "r²SCAN+SOC single point with band energies (7 atoms, 49 k-points, with a search for the band edges over many further k-points): 6 s on 16 vCPUs (Intel Xeon).", "Together these used 8.7 vCPU-minutes.", "Of these, the runs added for a study of the band edges with spin–orbit coupling (methods run: r²SCAN, r²SCAN+SOC) used 4.4 vCPU-minutes.", "A calculation may also rest on runs that weren't added for it."]}}